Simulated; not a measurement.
{"formula": "Sc2Se2S", "space_group": "C2/m", "property": "point defect", "of": {"defect": "N on S's site"}, "method": {"name": "r²SCAN supercell at one k-point, searched from several starting structures in PBEsol, corrected for its size, and set against HSE06's band edges", "program": "VASP 6.6.1, with our DFT code for the band edges and the permittivity, and pydefect 0.10.1 for the correction", "known_error": "Twenty-four acceptors' levels were 0.26 eV from measured ones on average, and mostly too deep; formation energies were 0.5 eV off for Schottky and Frenkel pairs, nearly all in halides, and a like calculation of neutral oxygen vacancies was 0.8 eV off."}, "notes": ["Charges from +1 to −1 were calculated, in a supercell of 50 atoms whose images lie 10.5 Å apart. There, at one mean-value k-point, away from Γ, VASP relaxed ten defect structures with PBEsol, and then, with r²SCAN, the best at each charge that the defect held. A relaxation stops, often at its first step in the second functional, once it is predicted to gain under 4 meV more in the first or 8 meV in the second, and that gain is counted. One that runs out of steps may have up to 50 meV left. The size correction (after Kumagai and Oba) uses a static permittivity of 21 to 25 by axis.", "N₂ is taken as no richer than at 1000 K and 1 bar, and all else is at 0 K.", "Only the nearest neighbours are listed, so longer bonds may be left out."], "structure": {"cell": {"a": 6.524, "b": 11.458, "c": 6.487, "beta": 107.19}, "sites": [["Sc", "2a", 0, 0, 0], ["Sc", "2d", 0, 0.5, 0.5], ["Sc", "4g", 0, 0.3376, 0], ["Se", "8j", 0.2422, 0.164, 0.252], ["S", "4i", 0.2746, 0, 0.7685]], "relaxed_in": "r²SCAN", "starting_structure": "a calculated one, made by putting other elements into a structure from the Materials Project or the Crystallography Open Database and relaxing it with the learned potential PET-OMat"}, "values": {"host_band_gap_eV": 1.53, "stable_charges": [0, -1], "transition_levels": [{"charges": "0/-1", "above_valence_band_eV": 0.01, "below_conduction_band_eV": 1.52, "kind": "shallow acceptor"}], "formation_energy_with_fermi_level_at_valence_band_top_eV": {"+1": 2.27, "0": 2.04, "-1": 2.05}, "formation_energy_with_fermi_level_in_mid_gap_eV": 1.29, "growth_for_these_energies": {"favours_the_defect": "most", "chemical_potentials_from_elements_at_0_K_eV": {"N": -1.03, "S": -1.44}, "in_equilibrium_with": ["the phases into which the crystal would decompose, in its place", "N₂ gas at 1000 K and 1 bar", "solid Sc₂S₃ from the Materials Project", "solid ScN from the Materials Project"]}}, "ground_state": {"method": "r²SCAN", "program": "our DFT code", "energy_above_hull_meV_per_atom": 8, "magnetic_order": "none"}, "notes_on_the_results": {"notes": ["Aligned by the mean electrostatic potential, HSE06's valence-band top lies 0.23 eV below r²SCAN's, and its conduction-band bottom 0.28 eV above r²SCAN's, whose gap is 1.02 eV with the supercell's settings. Unless it is said below, a deep level stays put while those edges move, so its depth changes by that edge's shift.", "The level (0/−1) is shallow: no deeper state of its hole was found by a search that began in PBEsol, and a hydrogen-like model with a calculated band mass of 0.46 free-electron masses binds it by roughly 0.012 eV. No positive state was found to be stable in the gap (though the crossing (+1/−1) lies only 0.11 eV inside the valence band).", "At a charge of −1, it has 4 Sc at 2.11 to 2.18 Å, where S had 4 Sc at 2.56 to 2.66 Å, and lies 0.4 Å off the site, and one Sc atom has moved 0.8 Å towards the defect's site.", "At a charge of +1 it or the atoms near it can rearrange, but the best such structure that was found misses being stable by 0.22 eV where it comes nearest: it has 1 S at 1.79 Å and 3 Sc at 2.16 to 2.25 Å, where S had 4 Sc at 2.56 to 2.66 Å (of which 1 Sc is now 3.59 Å away), and lies 1.2 Å off the site.", "These energies put the crystal 8 meV per atom above its competing phases of other formulas, which is within the functional's error, so it is taken as level with them, which narrows the chemical potentials' range or fixes them.", "The remaining notes are on the crystal's structure and ground state.", "At its size, the gap in r²SCAN is typically 20 to 40% too narrow, by our tests, and can be under half the real one."]}, "run_times": {"this_property": ["Our DFT code, r²SCAN single point (10 atoms, 36 k-points): 5 s on 4 vCPUs (AMD EPYC 9R45).", "Our DFT code, HSE06 single point with band energies (10 atoms, 80 k-points, bands at 2 k-points): 2.6 min on 16 vCPUs (Intel Xeon).", "Our DFT code, r²SCAN single point with band energies (10 atoms, 100 k-points, bands at 4 k-points): 13 s on 4 vCPUs (Intel Xeon 6975P-C).", "Our DFT code, r²SCAN DFPT Γ-point phonons, permittivity and Born charges with their ground state (10 atoms, 80 k-points, further k-points of its own for the field's response): 3.5 min on 4 vCPUs (Intel Xeon Gold 6455B).", "pydefect, finite-size charge corrections, 12 runs: 3 to 5 s each on 4 vCPUs (AMD EPYC), summing to 48 s.", "Its runs, timed or not, include those on the perfect crystal, and any on an element, but not those behind its hull of competing phases."]}}